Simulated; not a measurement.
{"formula": "CuInSe2", "space_group": "I-42d", "property": "relaxed structure and ground state", "method": {"name": "RPBE", "program": "dft", "in_general": "The crystal is relaxed with density functional theory in a plane-wave PAW code, using RPBE, a GGA functional, with spin. DFT starts from a learned potential's guess (PET-MAD or PET-OMat) where that lies near the starting structure, and from the starting structure too where the guess goes far. A few collinear magnetic orders are tried wherever a moment survives, and the relaxation keeps the starting symmetry unless such an order lowers it. All this is at 0 K, for perfectly ordered crystals, without zero-point energy, spin–orbit coupling, a Hubbard U or long-range dispersion forces."}, "structure": {"cell": {"a": 5.946, "c": 11.964}, "sites": [["Cu", "4a", 0, 0, 0], ["In", "4b", 0, 0, 0.5], ["Se", "8d", 0.2208, 0.25, 0.125]], "relaxed_in": "RPBE", "starting_structure": "a measured one from the Crystallography Open Database", "before_relaxation": {"space_group": "I-42d", "cell": {"a": 5.784, "c": 11.621}, "sites": [["Cu", "4a", 0, 0, 0], ["In", "4b", 0, 0, 0.5], ["Se", "8d", 0.2274, 0.25, 0.125]]}}, "values": {"volume_Å3_per_atom": 26.44, "density_g_per_cm3": 5.28, "formation_energy_eV_per_atom": -0.409, "band_gap_eV": 0.0, "magnetic_order": "none"}, "measured": ["Measured at 293 K: a = 5.784 Å and c = 11.621 Å (Souilah et al., Journal of Solid State Chemistry, 2010; COD 1563481). The relaxed volume is 8.8% larger. In the measured cell, the relaxed fractional coordinates put every atom within 0.04 Å of its measured place."], "notes_on_the_results": {"notes": ["Relaxed CuInSe₂: space group I-42d, 8 atoms in the primitive cell, 26.44 Å³ per atom, 5.28 g/cm³", "Neighbours: Cu has 4 Se at 2.48 Å [CuSe₄ tetrahedron]. In has 4 Se at 2.68 Å [InSe₄ tetrahedron]. Se has 2 Cu at 2.48 Å and 2 In at 2.68 Å.", "Formation energy: −0.409 eV per atom, from fcc Cu (space group Fm-3m), tetragonal In (space group I4/mmm) and trigonal Se (space group P3_121).", "Magnetism: no moments. No lower state came from starting with parallel spins.", "Band gap (RPBE): none, or under 0.05 eV, as the valence and conduction bands touch or nearly do. They are at most 0.01 eV apart, and the search goes no further. The density of states at the Fermi level, averaged over about 0.1 eV, is under 0.02 per eV per atom."]}, "run_times": {"this_calculation": ["RPBE single point, 5 runs (8 atoms): from 4 s (147 k-points, light settings) to 22 s (147 k-points, spin-polarised, light settings) on 4 vCPUs (Intel Xeon), summing to 69 s.", "RPBE relaxation (8 atoms, 200 k-points, 6 steps): 2.3 min on 4 vCPUs (Intel Xeon).", "RPBE single point with band energies, 3 runs (8 atoms, 200 k-points): from 9 s (bands at 3 k-points) to 33 s (bands at 112 k-points) on 4 vCPUs (Intel Xeon), summing to 53 s.", "RPBE single point with band energies (8 atoms, 200 k-points, bands at 301 k-points): 24 s on 16 vCPUs (Intel Xeon).", "Together these used 24 vCPU-minutes."]}}